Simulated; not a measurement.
{"formula": "In(SeO3)(OH)", "space_group": "P-1", "property": "point defect", "of": {"defect": "interstitial O"}, "method": {"name": "DD-RSH-CAM supercell at one k-point, with the atoms held where r²SCAN left them after a search in PBEsol, and corrected for its size", "program": "VASP 6.6.1, with our DFT code for the band gap and the permittivities, and pydefect 0.10.1 for the correction"}, "notes": ["Charges from 0 to −2 were calculated, in a supercell of 84 atoms whose images lie 10.4 Å apart. There, at one mean-value k-point, away from Γ, VASP relaxed nine defect structures with PBEsol, and then, with r²SCAN, the best at each charge that the defect held. A relaxation stops, often at its first step in the second functional, once it is predicted to gain under 4 meV more in the first or 8 meV in the second, and that gain is counted. One that runs out of steps may have up to 50 meV left. The size correction (after Kumagai and Oba) uses a static permittivity of 6.8 to 9.3 by axis.", "VASP then ran DD-RSH-CAM on four of the defect's structures and on the perfect cell, with the atoms held. Those are the states that were stable in r²SCAN or might become so, and the hybrid hasn't tested any other charge. The valence-band top is the perfect cell's highest level, moved by r²SCAN's step from its k-point to the true top, and the gap of 6.9 eV is DD-RSH-CAM's by our DFT code. DD-RSH-CAM's share of exact exchange falls from 100% at short range to 31% at long range, which is the inverse of the crystal's electronic permittivity, and is half way between at 0.4 Å.", "Only its likeliest places were calculated, so a lower one may have been missed. Only the nearest neighbours are listed, so longer bonds may be left out.", "In our tests on nine oxides of Zn, Cd or main-group metals, DD-RSH-CAM's gap was always wider than the measured one, by 0.7 eV on average. So this gap may be too wide, and levels may lie nearer one edge or both than is given.", "The remaining notes are on the crystal's structure and ground state.", "The gap in r²SCAN is typically 20 to 30% too narrow, by our tests."], "caution": "Some of these results are doubtful; see the notes after them.", "values": {"host_band_gap_eV": 6.89, "stable_charges": [0, -2], "further_charges_may_be_stable": true, "transition_levels": [{"charges": "0/-2", "above_valence_band_eV": 5.1, "below_conduction_band_eV": 1.79}]}, "structure": {"cell": {"a": 5.686, "b": 8.051, "c": 8.171, "alpha": 87.96, "beta": 79.69, "gamma": 83.1}, "sites": [["In", "2i", 0.1075, 0.0211, 0.1857], ["In", "2i", 0.308, 0.6853, 0.4862], ["H", "2i", 0.1564, 0.2393, 0.3918], ["H", "2i", 0.4873, 0.0792, 0.6972], ["Se", "2i", 0.102, 0.3596, 0.765], ["Se", "2i", 0.4285, 0.7297, 0.8817], ["O", "2i", 0.0082, 0.2146, 0.3598], ["O", "2i", 0.1432, 0.1565, 0.7074], ["O", "2i", 0.151, 0.5647, 0.3056], ["O", "2i", 0.1677, 0.8656, 0.959], ["O", "2i", 0.3269, 0.4367, 0.615], ["O", "2i", 0.3549, 0.8826, 0.3148], ["O", "2i", 0.36, 0.1806, 0.0469], ["O", "2i", 0.4737, 0.7852, 0.678]], "relaxed_in": "r²SCAN", "starting_structure": "a calculated one from the Materials Project"}, "ground_state": {"method": "r²SCAN", "program": "our DFT code", "energy_above_hull_meV_per_atom": 0, "magnetic_order": "none"}, "notes_on_the_results": {"notes": ["As the Fermi level rises through the gap, the defect's charge goes from 0 to −2. (0/−2) lies 5.10 eV above the valence-band top and 1.79 eV below the conduction-band bottom. It takes more than one electron at once (negative U), and there the charge −1 lies 0.75 eV higher. No positive state was found to be stable in the gap.", "Counting from the valence-band top, the study from r²SCAN's energies, in HSE06's gap of 5.2 eV, has (0/−2) at 3.47 eV. That puts (0/−2) 1.69 eV below HSE06's conduction-band bottom.", "At a charge of −2, it has 1 Se at 1.68 Å, and one H atom has moved 0.8 Å away from it. At a charge of 0, it has 1 Se at 1.61 Å.", "At a charge of −2, DD-RSH-CAM leaves a force of 3.0 eV/Å, net of any in the perfect cell, on an atom, so that state might gain up to some tenths of an eV by relaxing.", "No run was made at a positive charge, since the search stops where PBEsol shows no level of the defect's own for more holes, so such a state isn't ruled out.", "The remaining notes are on the crystal's structure and ground state.", "Learned potentials relaxed some other structures of this formula and put them higher, and DFT didn't calculate them, so one may still be lower."], "on_the_method": {"known_error": "This sort of defect wasn't checked systematically, but donors' levels deeper than 0.1 eV were 0.4 eV from measured ones on average, and anion vacancies' 0.2 eV."}}, "run_times": {"this_property": ["Our DFT code, r²SCAN DFPT permittivity and Born charges with their ground state (28 atoms, 32 k-points, further k-points of its own for the field's response): 17 s on 16 vCPUs (AMD EPYC).", "Our DFT code, RPA@r²SCAN dielectric matrix at one q-point with its ground state (28 atoms, 2 k-points, 1,524 empty bands, 150 eV screening cutoff): 74 s on 16 vCPUs (Intel Xeon).", "Our DFT code, DD-RSH-CAM single point (28 atoms, 18 k-points): 95 s on 16 vCPUs (AMD EPYC).", "Our DFT code, r²SCAN single point (28 atoms, 32 k-points): 9 s on 16 vCPUs (AMD EPYC).", "Our DFT code, HSE06 single point (28 atoms, 18 k-points): 1.7 min on 16 vCPUs (AMD EPYC).", "Our DFT code, r²SCAN single point with band energies (28 atoms, 60 k-points, bands at 4 k-points): 10 s on 16 vCPUs (AMD EPYC).", "Our DFT code, r²SCAN DFPT Γ-point phonons, permittivity and Born charges with their ground state (28 atoms, 32 k-points, further k-points of its own for the field's response): 90 s on 16 vCPUs (AMD EPYC).", "pydefect, finite-size charge corrections, 14 runs: 1 to 5 s each on 4 vCPUs, summing to 39 s.", "Its runs, timed or not, include those on the perfect crystal, and the semilocal search for the defect's structures."]}}